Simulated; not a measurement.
{"material": "amorphous Mg₀.₈Nb₀.₂O₁.₁₁N₀.₁₂ on monolayer MoTe₂", "family": "amorphous insulators on monolayer channels", "design": {"channel": "MoTe2", "host": "Mg", "guest": "Nb", "share": 0.2, "nitrogen": 0.1}, "what": "one periodic stack of amorphous Mg₀.₈Nb₀.₂O₁.₁₁N₀.₁₂ and monolayer MoTe₂, with two interfaces", "formula": "Mg60Mo12Nb15H8N9O88Te24", "method": "A stack is periodic, with one perfect trigonal prismatic sheet of 12 formula units between the two faces of a film of the insulator. The film was melted and quenched alone by the learned potential PET-MAD, with every mass set to 25 u, and four hydrogens on each face, which extra anions balance (two H₂O in an oxide). Restraints kept it within 21 Å, the anions apart, and each hydrogen on an anion near its face. That potential, with D3's dispersion, laid the sheet on the film and set the stack's height. Then r²SCAN+rVV10 relaxed its atoms for up to about eight steps at Γ, and r²SCAN at one other k-point lined up the sheet and the film's middle by the potentials at their atoms. The insulator's edges are medians over 6 cells of the glass alone, which PET-MAD quenched and r²SCAN relaxed. They are from PBE0 with 1/ε∞ of exact exchange, in one snapshot of PET-MAD's zero-point and 300 K vibrations. The sheet is cut from the 2H crystal, as r²SCAN+rVV10 relaxes that. Its edges are the free sheet's in HSE06, each moved as spin–orbit coupling moves r²SCAN's. The code is our DFT code, but for the crystal, the spin–orbit shifts and the glass's ε∞, which are VASP's.", "check_against_measurements": {"summary": "This method failed its check, against 20 barriers for holes by photoemission on MoS₂ and WS₂ of one or more layers. A change of insulator was 1.31 eV off (root mean square), where 0.5 was allowed and predicting no change gives 1.28. The values were 1.0 eV off, and the worst, one each of TiO₂ and ZnO, 2.5 eV. Three changes of channel on silica were 0.95 eV off, against 0.57. Six conduction edges by internal photoemission were from 0.4 eV too low to 1.4 eV too high. These figures are from before hydrogen was tethered to the anions in the melt. The channel's gap, which the barrier for electrons subtracts, is unchecked, as are the density, the permittivity and the bonds.", "properties": {}}, "caveats": ["The barriers rest on the dipoles of the film's faces, which the potential and the assumed amount of hydrogen set, and the standard errors leave that out. The potential feels no long-range field, and nothing keeps a film unpolarised. So a stack's barriers are for the film's middle, between faces whose own can differ by 2 eV. An insulator that is grown on a sheet may meet it quite differently, and its screening of the sheet's gap isn't included.", "A stack has a gap if r²SCAN gives it over 0.3 eV at its one k-point. The others are averaged in, and the mean is unsound if they are the majority.", "By our own rule, a cell is partly crystallised if its cations' strongest Bragg peak is over half a perfect crystal's. Glassy ones have 0.15 to 0.4 of it, and some lie between.", "The hybrid's gaps of these glasses can miss those of real films by about 2 eV either way. Silica's is 9.9 eV against a measured 8.9 (Afanas'ev and Stesmans, 2000).", "The quick quench leaves defects in some films, such as molecules of water, or silicon with under four anions."], "this_stack": {"electron_barrier_ev": 2.105, "hole_barrier_ev": 1.933, "r2scan_gap_at_one_k_point_ev": 1.394}, "mean_of_all_stacks": {"electron_barrier_ev": 2.104, "hole_barrier_ev": 1.933, "percent_with_a_gap": 100.0}, "partly_crystallised": false, "strongest_bragg_peak_of_the_cations": 0.259, "closest_pair_across_without_hydrogen": {"atoms": "Te–O", "angstrom": 3.05}, "hydrogens_on_no_anion": 0, "oxygens_with_two_or_more_hydrogens": 0, "quench_ps": 15.3, "structure_from_learned_potential": {"lattice_angstrom": [[12.271, 0.0, 0.0], [-6.135, 10.627, 0.0], [0.0, 0.0, 25.684]], "sites_fractional": [["Mo", 0.1633, 0.6774, 0.0712], ["Te", 0.8296, 0.3446, 0.9991], ["Te", 0.8277, 0.3407, 0.1377], ["Mo", 0.3276, 0.0103, 0.0687], ["Te", 0.9969, 0.681, 0.0044], ["Te", 0.993, 0.6765, 0.1409], ["Mo", 0.1628, 0.1785, 0.0692], ["Te", 0.832, 0.846, 0.998], ["Te", 0.8249, 0.8437, 0.1388], ["Mo", 0.3286, 0.511, 0.0681], ["Te", 0.9965, 0.1782, 0.999], ["Te", 0.9946, 0.1763, 0.1391], ["Mo", 0.4941, 0.844, 0.068], ["Te", 0.1613, 0.5121, 0.999], ["Te", 0.163, 0.5096, 0.1397], ["Mo", 0.4941, 0.3442, 0.0667], ["Te", 0.1608, 0.0113, 0.9998], ["Te", 0.1635, 0.0131, 0.1399], ["Mo", 0.6616, 0.6802, 0.0665], ["Te", 0.3271, 0.3433, 0.9976], ["Te", 0.3304, 0.3455, 0.138], ["Mo", 0.8283, 0.0107, 0.0683], ["Te", 0.4937, 0.6775, 0.9971], ["Te", 0.4956, 0.6781, 0.1375], ["Mo", 0.6613, 0.1763, 0.0675], ["Te", 0.3255, 0.8423, 0.999], ["Te", 0.3304, 0.8461, 0.1394], ["Mo", 0.8268, 0.5096, 0.0701], ["Te", 0.4935, 0.1754, 0.9975], ["Te", 0.4963, 0.179, 0.1367], ["Mo", 0.9949, 0.8473, 0.0711], ["Te", 0.6636, 0.5114, 0.9977], ["Te", 0.6577, 0.5136, 0.1359], ["Mo", 0.9968, 0.3448, 0.0691], ["Te", 0.6614, 0.0093, 0.9979], ["Te", 0.661, 0.0102, 0.138], ["Mg", 0.4602, 0.9559, 0.5362], ["N", 0.9174, 0.7715, 0.3988], ["Mg", 0.369, 0.0459, 0.6201], ["Mg", 0.9088, 0.7065, 0.8644], ["Nb", 0.0553, 0.2491, 0.7018], ["Mg", 0.3735, 0.3185, 0.5328], ["O", 0.6576, 0.2729, 0.7192], ["Mg", 0.8584, 0.5654, 0.5982], ["O", 0.1066, 0.1739, 0.5256], ["O", 0.7838, 0.7187, 0.8276], ["Mg", 0.8225, 0.8089, 0.5661], ["O", 0.7779, 0.2547, 0.4097], ["O", 0.0071, 0.307, 0.8632], ["Mg", 0.2043, 0.812, 0.4903], ["O", 0.3056, 0.1388, 0.5056], ["Mg", 0.1196, 0.7093, 0.8633], ["O", 0.9349, 0.5668, 0.8907], ["O", 0.7026, 0.5734, 0.3115], ["Mg", 0.6596, 0.5532, 0.7958], ["Mg", 0.5339, 0.7455, 0.3917], ["Mg", 0.9056, 0.7707, 0.7624], ["N", 0.0972, 0.1226, 0.6942], ["O", 0.9558, 0.9652, 0.6009], ["Nb", 0.9549, 0.3166, 0.5722], ["O", 0.5037, 0.1207, 0.5663], ["O", 0.8324, 0.8371, 0.7119], ["O", 0.2763, 0.8323, 0.832], ["Mg", 0.1339, 0.1113, 0.3531], ["Mg", 0.0471, 0.5377, 0.512], ["Mg", 0.8943, 0.9336, 0.413], ["Mg", 0.8204, 0.2932, 0.6913], ["Nb", 0.6993, 0.915, 0.4874], ["Mg", 0.6131, 0.0426, 0.6298], ["O", 0.944, 0.4692, 0.5783], ["O", 0.8516, 0.3708, 0.8029], ["O", 0.3243, 0.1286, 0.8594], ["N", 0.761, 0.0551, 0.3028], ["O", 0.0683, 0.824, 0.896], ["N", 0.6916, 0.322, 0.5041], ["O", 0.6845, 0.4361, 0.6164], ["O", 0.3025, 0.3681, 0.8541], ["Mg", 0.1663, 0.8187, 0.7622], ["O", 0.3789, 0.9492, 0.4689], ["Nb", 0.6839, 0.4685, 0.4967], ["Mg", 0.3716, 0.1321, 0.3224], ["O", 0.4571, 0.9847, 0.6674], ["Nb", 0.1332, 0.0537, 0.4948], ["O", 0.1547, 0.4226, 0.4211], ["Nb", 0.652, 0.3124, 0.4013], ["O", 0.9993, 0.6903, 0.799], ["Mg", 0.4274, 0.5582, 0.7239], ["O", 0.7172, 0.8143, 0.3778], ["O", 0.2692, 0.2894, 0.3769], ["O", 0.1331, 0.4168, 0.5566], ["N", 0.5654, 0.3734, 0.8255], ["N", 0.3092, 0.2382, 0.7557], ["Mg", 0.5894, 0.3837, 0.2917], ["O", 0.7134, 0.8856, 0.559], ["O", 0.235, 0.628, 0.6321], ["Mg", 0.2248, 0.6039, 0.423], ["N", 0.7247, 0.4959, 0.4239], ["O", 0.0832, 0.8844, 0.5162], ["Mg", 0.8343, 0.2878, 0.3068], ["Nb", 0.5714, 0.7756, 0.6176], ["Mg", 0.1964, 0.4308, 0.8278], ["O", 0.629, 0.0175, 0.5008], ["O", 0.2289, 0.6584, 0.4962], ["O", 0.0804, 0.9043, 0.7324], ["N", 0.0134, 0.695, 0.3141], ["Mg", 0.6602, 0.2796, 0.5841], ["Mg", 0.6871, 0.6682, 0.7005], ["Mg", 0.0831, 0.6265, 0.6576], ["O", 0.3671, 0.7451, 0.3848], ["O", 0.0146, 0.6563, 0.4691], ["O", 0.5017, 0.3241, 0.4589], ["O", 0.313, 0.0032, 0.7551], ["O", 0.3419, 0.411, 0.476], ["O", 0.1815, 0.0037, 0.3162], ["O", 0.1659, 0.5791, 0.8469], ["Mg", 0.7175, 0.6452, 0.3831], ["Mg", 0.367, 0.7049, 0.3054], ["O", 0.2442, 0.4213, 0.6856], ["Mg", 0.9739, 0.8634, 0.3152], ["O", 0.9498, 0.0025, 0.3414], ["Nb", 0.348, 0.7243, 0.8093], ["O", 0.7137, 0.4401, 0.2349], ["Nb", 0.4244, 0.9304, 0.3995], ["O", 0.7668, 0.225, 0.6199], ["O", 0.4349, 0.2438, 0.2633], ["Nb", 0.3694, 0.2775, 0.8247], ["O", 0.5454, 0.7688, 0.3045], ["O", 0.5464, 0.4823, 0.533], ["Mg", 0.7476, 0.0882, 0.3817], ["O", 0.4896, 0.8572, 0.5867], ["O", 0.482, 0.7134, 0.6779], ["O", 0.3953, 0.1777, 0.6753], ["Mg", 0.7743, 0.2005, 0.4861], ["O", 0.6973, 0.9472, 0.6516], ["Mg", 0.6613, 0.7792, 0.8134], ["Mg", 0.583, 0.9605, 0.8012], ["O", 0.6824, 0.6997, 0.62], ["Mg", 0.9505, 0.1387, 0.3028], ["O", 0.9483, 0.4566, 0.2706], ["Mg", 0.7884, 0.9723, 0.7219], ["O", 0.9571, 0.3549, 0.4907], ["O", 0.7162, 0.3448, 0.3308], ["O", 0.3142, 0.5715, 0.7756], ["Mg", 0.2141, 0.8644, 0.3156], ["Mg", 0.4731, 0.1537, 0.4881], ["O", 0.2757, 0.8619, 0.565], ["O", 0.5612, 0.7537, 0.4696], ["O", 0.5264, 0.1386, 0.4146], ["Mg", 0.6394, 0.4106, 0.6917], ["Mg", 0.3519, 0.3265, 0.6741], ["Nb", 0.0231, 0.7035, 0.3943], ["Nb", 0.4203, 0.3859, 0.411], ["O", 0.0903, 0.3527, 0.7661], ["Nb", 0.234, 0.0784, 0.7148], ["O", 0.8089, 0.6266, 0.534], ["O", 0.3019, 0.3158, 0.6002], ["Mg", 0.4914, 0.1063, 0.7236], ["O", 0.1317, 0.2296, 0.2929], ["O", 0.1955, 0.827, 0.3989], ["Mg", 0.9159, 0.2493, 0.793], ["Mg", 0.1257, 0.1469, 0.6072], ["O", 0.8179, 0.0402, 0.4398], ["O", 0.5191, 0.4789, 0.6804], ["O", 0.8573, 0.1556, 0.5435], ["Nb", 0.0925, 0.578, 0.3049], ["Mg", 0.9725, 0.3642, 0.4117], ["Mg", 0.3636, 0.7948, 0.6856], ["O", 0.1968, 0.7006, 0.724], ["O", 0.7674, 0.5651, 0.7338], ["Mg", 0.843, 0.5431, 0.2848], ["O", 0.4975, 0.313, 0.3604], ["O", 0.55, 0.098, 0.8032], ["Mg", 0.6641, 0.2815, 0.7969], ["Mg", 0.3072, 0.7121, 0.5679], ["Mg", 0.9186, 0.7509, 0.4816], ["Mg", 0.1657, 0.5203, 0.7238], ["Mg", 0.9795, 0.4512, 0.8572], ["Mg", 0.4723, 0.5862, 0.5057], ["O", 0.0105, 0.2346, 0.6242], ["Mg", 0.8473, 0.0426, 0.6019], ["Mg", 0.374, 0.018, 0.827], ["Mg", 0.123, 0.8572, 0.5907], ["Mg", 0.1524, 0.3494, 0.4886], ["O", 0.8146, 0.8215, 0.2724], ["O", 0.9975, 0.7146, 0.6284], ["O", 0.7288, 0.9518, 0.7926], ["Mg", 0.9063, 0.5277, 0.7558], ["O", 0.19, 0.0071, 0.6352], ["O", 0.0501, 0.5474, 0.3797], ["N", 0.8821, 0.1706, 0.7203], ["Mg", 0.1625, 0.3667, 0.3484], ["O", 0.4933, 0.779, 0.8473], ["O", 0.2344, 0.7338, 0.2788], ["O", 0.512, 0.5577, 0.3961], ["O", 0.9755, 0.469, 0.6987], ["O", 0.4396, 0.84, 0.7579], ["O", 0.8452, 0.8643, 0.4879], ["O", 0.4378, 0.6213, 0.5764], ["Mg", 0.5754, 0.5153, 0.6071], ["O", 0.9707, 0.2829, 0.3442], ["O", 0.3942, 0.984, 0.3356], ["Nb", 0.7232, 0.882, 0.308], ["O", 0.221, 0.5309, 0.3136], ["Mg", 0.267, 0.4797, 0.6122], ["Mg", 0.9887, 0.914, 0.6696], ["O", 0.5798, 0.9438, 0.3962], ["O", 0.5817, 0.6398, 0.7642], ["O", 0.0925, 0.0516, 0.427], ["H", 0.725, 0.3817, 0.2141], ["H", 0.428, 0.2169, 0.2278], ["H", 0.1912, 0.2375, 0.2668], ["H", 0.7103, 0.639, 0.2879], ["H", 0.0028, 0.2596, 0.8936], ["H", 0.9168, 0.5506, 0.9272], ["H", 0.1171, 0.9133, 0.8909], ["H", 0.5878, 0.3841, 0.8646]]}, "structure_after_r2scan": {"lattice_angstrom": [[12.271, 0.0, 0.0], [-6.135, 10.627, 0.0], [0.0, 0.0, 25.684]], "sites_fractional": [["Mo", 0.1376, 0.6862, 0.0703], ["Te", 0.7909, 0.3523, 0.9966], ["Te", 0.7925, 0.3478, 0.1394], ["Mo", 0.2756, 0.0049, 0.0688], ["Te", 0.9544, 0.6875, 0.0094], ["Te", 0.9555, 0.6862, 0.1356], ["Mo", 0.1399, 0.1868, 0.0699], ["Te", 0.7925, 0.8538, 0.9958], ["Te", 0.7879, 0.8537, 0.1422], ["Mo", 0.2775, 0.5055, 0.0693], ["Te", 0.9593, 0.1853, 0.0046], ["Te", 0.9571, 0.1843, 0.1336], ["Mo", 0.4566, 0.8663, 0.0685], ["Te", 0.1262, 0.5211, 0.9968], ["Te", 0.1244, 0.5186, 0.1422], ["Mo", 0.4577, 0.3683, 0.0687], ["Te", 0.1236, 0.0207, 0.9968], ["Te", 0.1258, 0.0206, 0.1431], ["Mo", 0.6392, 0.6872, 0.0683], ["Te", 0.2906, 0.3526, 0.9961], ["Te", 0.2926, 0.3541, 0.1424], ["Mo", 0.7755, 0.0049, 0.0682], ["Te", 0.4574, 0.6855, 0.0039], ["Te", 0.4583, 0.6869, 0.1332], ["Mo", 0.6367, 0.1831, 0.0676], ["Te", 0.2885, 0.8515, 0.9963], ["Te", 0.2915, 0.8539, 0.142], ["Mo", 0.774, 0.5034, 0.0706], ["Te", 0.4563, 0.1862, 0.0036], ["Te", 0.4583, 0.1865, 0.1319], ["Mo", 0.9572, 0.8704, 0.0707], ["Te", 0.6253, 0.5195, 0.996], ["Te", 0.6232, 0.5217, 0.1422], ["Mo", 0.96, 0.3657, 0.0685], ["Te", 0.6223, 0.0171, 0.9949], ["Te", 0.623, 0.0186, 0.1413], ["Mg", 0.4694, 0.9594, 0.5357], ["N", 0.9233, 0.7618, 0.3983], ["Mg", 0.38, 0.0453, 0.6198], ["Mg", 0.9234, 0.7076, 0.8653], ["Nb", 0.0662, 0.2509, 0.7002], ["Mg", 0.3712, 0.3083, 0.5303], ["O", 0.6688, 0.275, 0.7187], ["Mg", 0.8636, 0.5623, 0.598], ["O", 0.0943, 0.1738, 0.5251], ["O", 0.7989, 0.7218, 0.8281], ["Mg", 0.839, 0.8022, 0.5656], ["O", 0.7703, 0.2383, 0.4082], ["O", 0.019, 0.3098, 0.8628], ["Mg", 0.2124, 0.8101, 0.4911], ["O", 0.2726, 0.1149, 0.5145], ["Mg", 0.1359, 0.7143, 0.8636], ["O", 0.9584, 0.5743, 0.8931], ["O", 0.7066, 0.5755, 0.3132], ["Mg", 0.6755, 0.5563, 0.7941], ["Mg", 0.5407, 0.7418, 0.3922], ["Mg", 0.9247, 0.7863, 0.7651], ["N", 0.1174, 0.131, 0.6892], ["O", 0.9836, 0.969, 0.5949], ["Nb", 0.951, 0.3091, 0.5705], ["O", 0.5019, 0.1237, 0.561], ["O", 0.853, 0.8426, 0.7093], ["O", 0.2909, 0.8355, 0.8311], ["Mg", 0.1412, 0.1065, 0.3545], ["Mg", 0.0586, 0.5314, 0.5131], ["Mg", 0.9032, 0.9274, 0.4114], ["Mg", 0.8304, 0.2962, 0.69], ["Nb", 0.7088, 0.9187, 0.4877], ["Mg", 0.6323, 0.043, 0.6297], ["O", 0.9414, 0.4626, 0.5758], ["O", 0.8653, 0.3766, 0.8027], ["O", 0.3374, 0.1309, 0.8592], ["N", 0.7616, 0.0365, 0.302], ["O", 0.0832, 0.8288, 0.8969], ["N", 0.6913, 0.3167, 0.4941], ["O", 0.6846, 0.4323, 0.6118], ["O", 0.3176, 0.3722, 0.8545], ["Mg", 0.1807, 0.8233, 0.7626], ["O", 0.3844, 0.9462, 0.4677], ["Nb", 0.6825, 0.4677, 0.4992], ["Mg", 0.3912, 0.1244, 0.3341], ["O", 0.4764, 0.9904, 0.666], ["Nb", 0.095, 0.0304, 0.4997], ["O", 0.1518, 0.418, 0.4222], ["Nb", 0.6483, 0.3057, 0.4092], ["O", 0.0116, 0.6933, 0.799], ["Mg", 0.4467, 0.5662, 0.7231], ["O", 0.7249, 0.8099, 0.3789], ["O", 0.2697, 0.2883, 0.3795], ["O", 0.1317, 0.4182, 0.5552], ["N", 0.58, 0.3773, 0.8246], ["N", 0.3264, 0.243, 0.7561], ["Mg", 0.5931, 0.3852, 0.2981], ["O", 0.731, 0.8797, 0.557], ["O", 0.2454, 0.6308, 0.6315], ["Mg", 0.2269, 0.5989, 0.4233], ["N", 0.7006, 0.4929, 0.4281], ["O", 0.0898, 0.8672, 0.516], ["Mg", 0.8369, 0.296, 0.3141], ["Nb", 0.5846, 0.7762, 0.6162], ["Mg", 0.2105, 0.4319, 0.8263], ["O", 0.6324, 0.0134, 0.4988], ["O", 0.2395, 0.6585, 0.4965], ["O", 0.0952, 0.9157, 0.7379], ["N", 0.0232, 0.6936, 0.3118], ["Mg", 0.6605, 0.2756, 0.5793], ["Mg", 0.7085, 0.6723, 0.6988], ["Mg", 0.095, 0.631, 0.6577], ["O", 0.3706, 0.7332, 0.3845], ["O", 0.0203, 0.6409, 0.4647], ["O", 0.4793, 0.3044, 0.4648], ["O", 0.3309, 0.0055, 0.7538], ["O", 0.3412, 0.4122, 0.4782], ["O", 0.1951, 0.0007, 0.3205], ["O", 0.1816, 0.5828, 0.8455], ["Mg", 0.7188, 0.6417, 0.3843], ["Mg", 0.3715, 0.6938, 0.3053], ["O", 0.2435, 0.418, 0.6826], ["Mg", 0.9829, 0.8582, 0.314], ["O", 0.9569, 0.9954, 0.3403], ["Nb", 0.3611, 0.7258, 0.8082], ["O", 0.7083, 0.4372, 0.2378], ["Nb", 0.4221, 0.9155, 0.3978], ["O", 0.7725, 0.2291, 0.6177], ["O", 0.454, 0.2271, 0.2723], ["Nb", 0.3837, 0.2807, 0.8251], ["O", 0.5507, 0.7572, 0.3053], ["O", 0.548, 0.4842, 0.5328], ["Mg", 0.7488, 0.0762, 0.3797], ["O", 0.511, 0.8657, 0.585], ["O", 0.4948, 0.7183, 0.6766], ["O", 0.4064, 0.182, 0.6732], ["Mg", 0.7729, 0.1942, 0.4843], ["O", 0.7162, 0.9478, 0.6494], ["Mg", 0.674, 0.7804, 0.8136], ["Mg", 0.5974, 0.9624, 0.801], ["O", 0.6928, 0.6968, 0.6197], ["Mg", 0.9517, 0.1314, 0.3031], ["O", 0.9468, 0.4499, 0.2702], ["Mg", 0.8035, 0.9743, 0.7207], ["O", 0.9521, 0.3444, 0.4906], ["O", 0.7306, 0.3648, 0.3392], ["O", 0.3277, 0.574, 0.773], ["Mg", 0.2231, 0.86, 0.3102], ["Mg", 0.4325, 0.1289, 0.4858], ["O", 0.2905, 0.8625, 0.5656], ["O", 0.5773, 0.7546, 0.4706], ["O", 0.5074, 0.1336, 0.407], ["Mg", 0.6405, 0.4051, 0.6892], ["Mg", 0.3537, 0.3258, 0.6736], ["Nb", 0.0335, 0.7001, 0.3917], ["Nb", 0.4201, 0.3856, 0.4136], ["O", 0.102, 0.3537, 0.7652], ["Nb", 0.2492, 0.0813, 0.7153], ["O", 0.8161, 0.6268, 0.5332], ["O", 0.3094, 0.3227, 0.5982], ["Mg", 0.5067, 0.1087, 0.7229], ["O", 0.1332, 0.2244, 0.2942], ["O", 0.208, 0.8203, 0.3976], ["Mg", 0.9279, 0.2525, 0.7922], ["Mg", 0.137, 0.165, 0.6029], ["O", 0.8247, 0.034, 0.4382], ["O", 0.5224, 0.4771, 0.6798], ["O", 0.8504, 0.1441, 0.5434], ["Nb", 0.0957, 0.5724, 0.3019], ["Mg", 0.9713, 0.3579, 0.4128], ["Mg", 0.3774, 0.8, 0.6852], ["O", 0.2094, 0.7042, 0.7241], ["O", 0.7751, 0.5609, 0.7308], ["Mg", 0.8421, 0.5374, 0.2878], ["O", 0.5043, 0.3219, 0.366], ["O", 0.5658, 0.1011, 0.8031], ["Mg", 0.6776, 0.2852, 0.7964], ["Mg", 0.3226, 0.7156, 0.5679], ["Mg", 0.9319, 0.742, 0.4804], ["Mg", 0.1768, 0.5219, 0.7226], ["Mg", 0.9949, 0.4562, 0.8567], ["Mg", 0.4737, 0.5853, 0.5049], ["O", 0.0126, 0.2316, 0.6225], ["Mg", 0.864, 0.0371, 0.5986], ["Mg", 0.3894, 0.0222, 0.8262], ["Mg", 0.1354, 0.8562, 0.5897], ["Mg", 0.1546, 0.344, 0.489], ["O", 0.823, 0.8129, 0.2704], ["O", 0.0044, 0.7134, 0.6273], ["O", 0.7429, 0.9521, 0.7915], ["Mg", 0.9169, 0.5313, 0.7546], ["O", 0.2028, 0.9877, 0.6431], ["O", 0.0492, 0.5391, 0.3762], ["N", 0.8933, 0.1729, 0.7192], ["Mg", 0.1612, 0.36, 0.3498], ["O", 0.5065, 0.7802, 0.8464], ["O", 0.2412, 0.7249, 0.2757], ["O", 0.5069, 0.5577, 0.3977], ["O", 0.9868, 0.4714, 0.6976], ["O", 0.4539, 0.8428, 0.7571], ["O", 0.8889, 0.8832, 0.4898], ["O", 0.4466, 0.6256, 0.576], ["Mg", 0.5736, 0.5126, 0.6067], ["O", 0.9668, 0.2716, 0.3462], ["O", 0.4025, 0.9662, 0.3322], ["Nb", 0.729, 0.8691, 0.3076], ["O", 0.2199, 0.5211, 0.3127], ["Mg", 0.2704, 0.4802, 0.6096], ["Mg", 0.0127, 0.9199, 0.6683], ["O", 0.5811, 0.936, 0.3978], ["O", 0.6011, 0.6463, 0.7621], ["O", 0.0958, 0.0483, 0.4295], ["H", 0.709, 0.3673, 0.2214], ["H", 0.444, 0.1979, 0.237], ["H", 0.1931, 0.234, 0.268], ["H", 0.7183, 0.6411, 0.2885], ["H", 0.0118, 0.2614, 0.8934], ["H", 0.9483, 0.5678, 0.9304], ["H", 0.1329, 0.9177, 0.8902], ["H", 0.6, 0.3873, 0.8638]]}, "definitions": "The barrier for holes is the channel's valence edge less the insulator's, and that for electrons is the insulator's conduction edge less the channel's. By our own rule, the glass's valence edge passes over one filled level for every 20 anions, which in oxides usually puts it 0.2 to 0.7 eV under the highest, and with nitrogen can put it further. Its conduction edge passes over up to as many empty levels that are spread over fewer than ten atoms.", "run_times": ["r²SCAN and HSE06 on the channel in our DFT code, 2 runs (3 to 12 atoms): 17 to 235 s each on 16 vCPUs (AMD EPYC, Intel Xeon).", "melt, quench and vibrations of the glass with PET-MAD, 6 runs (123 atoms): 2,647 to 3,826 s each on 4 vCPUs (AMD EPYC).", "r²SCAN relaxation of the glass in our DFT code, 6 runs (123 atoms): 185 to 620 s each on 16 vCPUs (AMD EPYC).", "levels of the glass in our DFT code, once with HSE06 and twice with dielectric-dependent PBE0, 6 runs (123 atoms): 442 to 707 s each on 16 vCPUs (AMD EPYC, Intel Xeon).", "melt and quench of the film with PET-MAD, 16 runs (180 atoms): 2,513 to 4,135 s each on 4 vCPUs (AMD EPYC).", "relaxation of the sheet on the film with PET-MAD and D3, 16 runs (216 atoms): 531 to 1,102 s each on 4 vCPUs (AMD EPYC).", "r²SCAN+rVV10 relaxation of the stack in our DFT code, 16 runs (216 atoms): 117 to 343 s each on 16 vCPUs (AMD EPYC, Intel Xeon)."]}